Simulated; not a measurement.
{"formula": "Na3AuH4", "space_group": "Pmn2_1", "property": "Mössbauer parameters", "of": {"nucleus": "197Au"}, "method": {"name": "r²SCAN", "program": "dft", "known_error": "Those of linear gold(I) were 11 to 38% too small, and those of square-planar gold(III) up to 1.9 mm/s off, most of all where the measured one is near zero."}, "notes": ["Spin–orbit coupling is left out, which can move the gradients at and beside Au. In our tests it moved some heavy elements' by next to nothing, and Bi's in Bi₂Se₃ by over half.", "Where the asymmetry is near 1, the signs and Vzz's axis say little.", "The remaining notes are on the crystal's structure and ground state.", "The gap in r²SCAN is typically 20 to 30% too narrow, by our tests."], "values": {"sites": {"Au": {"isomer_shift_mm_per_s": null, "quadrupole_splitting_mm_per_s": -1.05, "Vzz_1e21_V_per_m2": -8.79, "asymmetry": 0.89, "Vzz_axis": "along a"}}}, "structure": {"cell": {"a": 6.82, "b": 6.103, "c": 5.599}, "sites": [["Na", "2a", 0, 0.0955, 0], ["Na", "4b", 0.2411, 0.3334, 0.4936], ["Au", "2a", 0, 0.7921, 0.4804], ["H", "2a", 0, 0.0821, 0.4195], ["H", "2a", 0, 0.7799, 0.7979], ["H", "4b", 0.228, 0.6973, 0.3984]], "relaxed_in": "r²SCAN", "starting_structure": "a calculated one from the Alexandria database"}, "ground_state": {"method": "r²SCAN", "program": "dft", "energy_above_hull_meV_per_atom": 39, "magnetic_order": "none"}, "notes_on_the_results": {"notes": ["The parameters are for atoms at rest. Velocities are for the γ ray of 77.3 keV. The splitting has the sign of eQVzz, for the ground level's tabulated quadrupole moment Q of +547 mb (Stone, IAEA, INDC(NDS)-0833, 2021).", "At Au the isomer shift comes out as +0.62 mm/s.", "By Löwdin's projections in the DFT code, Au's d orbitals hold 9.70 electrons, and dxy + dx²−y² − (dxz + dyz)/2 − dz² is +0.05, with z along the axis of Vzz. These counts move charge from anions to cations, so they compare only between sites with like neighbours, and to about 0.03 electron. A positive imbalance makes Vzz more positive, but uneven p orbitals, which aren't counted, often outweigh it.", "The isomer shift is against a source in Pt, from the density at the nucleus by a straight line that is fitted to the measured shifts of 12 sites. It misses those by nearly a fifth of their range, so the shift isn't given as a value."]}, "run_times": {"this_property": ["r²SCAN single point with electric field gradients (16 atoms, 160 k-points): 36 s on 4 vCPUs (Intel Xeon).", "r²SCAN single point (16 atoms, 160 k-points): 28 s on 4 vCPUs (Intel Xeon).", "Together these used 4.3 vCPU-minutes."]}}